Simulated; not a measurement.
{"formula": "LiBaB3S6", "space_group": "Cc", "property": "electronic permittivity and Born charges", "method": {"name": "HSE06 perturbation theory, with the ions held, on the structure from r²SCAN", "program": "dft", "known_error": "In our tests of HSE06 on 19 crystals without moments, the electronic permittivity was typically 2% from the measured one, and at worst 35% too low."}, "notes": ["The indices and the reflectance, at normal incidence, hold well below the gap and above the vibrations, and the polarisability is by Clausius and Mossotti's relation. A single permittivity is a mean over directions, and the single index and the reflectance follow from the mean electronic permittivity. The principal indices are listed lowest first, and the birefringence is their spread.", "Tensors have x along a and y in the plane of a and b, and a Born tensor is that of the atom at its site's listed position, with a row for each direction of the field. An element's sites are numbered in the structure's order.", "The structure's stability wasn't tested in HSE06.", "The remaining notes are on the crystal's structure and ground state.", "The gap in r²SCAN is typically 20 to 30% too narrow, by our tests."], "caution": "Some of these results are doubtful; see the notes after them.", "values": {"electronic_permittivity": 3.86, "refractive_index": 1.96, "principal_refractive_indices": [1.726, 2.069, 2.078], "birefringence": 0.352, "reflectance_below_the_gap": 0.106, "electronic_polarisability_Å3_per_formula_unit": 28.9, "electronic_permittivity_tensor": [[4.23, 0, 0.33], [0, 4.28, 0], [0.33, 0, 3.06]], "born_charges_e": [{"site": "Li", "mean": 1.18, "tensor": [[1.2, -0.27, 0.18], [0.21, 1.27, 0.04], [0.01, 0, 1.06]]}, {"site": "Ba", "mean": 2.64, "tensor": [[2.64, -0.27, 0.1], [0.2, 2.6, -0.42], [0.05, 0.07, 2.67]]}, {"site": "B1", "mean": 1.5, "tensor": [[2.26, 0.23, 0.34], [0.52, 2.02, -0.11], [0.4, -0.31, 0.23]]}, {"site": "B2", "mean": 1.43, "tensor": [[1.65, -0.16, 0.47], [-0.06, 2.34, -0.68], [0.46, -0.57, 0.3]]}, {"site": "B3", "mean": 1.52, "tensor": [[2.35, -0.34, 0.57], [-0.22, 1.95, -0.07], [0.64, -0.3, 0.25]]}, {"site": "S1", "mean": -1.71, "tensor": [[-2.17, 0.56, -0.47], [0.48, -1.73, 0.33], [-0.45, 0.38, -1.24]]}, {"site": "S2", "mean": -1.61, "tensor": [[-2.19, 0.48, -0.26], [0.51, -1.61, 0.13], [-0.16, 0.03, -1.04]]}, {"site": "S3", "mean": -1.11, "tensor": [[-1.1, -0.4, -0.09], [-0.53, -1.75, 0.19], [-0.08, 0.18, -0.48]]}, {"site": "S4", "mean": -1.11, "tensor": [[-2.08, 0.03, -0.37], [0.13, -0.93, -0.04], [-0.42, -0.13, -0.32]]}, {"site": "S5", "mean": -1.64, "tensor": [[-1.43, 0.05, -0.2], [0.04, -2.36, -0.22], [-0.17, -0.15, -1.12]]}, {"site": "S6", "mean": -1.08, "tensor": [[-1.14, 0.54, -0.27], [0.49, -1.8, 0.33], [-0.29, 0.38, -0.3]]}]}, "structure": {"cell": {"a": 15.182, "b": 8.879, "c": 8.284, "beta": 117.45}, "sites": [["Li", "4a", 0, 0.1007, 0], ["Ba", "4a", 0.1577, 0.379, 0.4544], ["B", "4a", 0.1973, 0.042, 0.8814], ["B", "4a", 0.3281, 0.315, 0.9048], ["B", "4a", 0.417, 0.0003, 0.98], ["S", "4a", 0.0209, 0.3819, 0.0247], ["S", "4a", 0.0822, 0.0375, 0.3443], ["S", "4a", 0.2061, 0.2466, 0.8654], ["S", "4a", 0.2982, 0.0888, 0.4245], ["S", "4a", 0.3279, 0.4921, 0.3475], ["S", "4a", 0.4404, 0.202, 0.9879]], "relaxed_in": "r²SCAN", "starting_structure": "a measured one from the Crystallography Open Database"}, "ground_state": {"method": "r²SCAN", "program": "dft", "energy_above_hull_meV_per_atom": 0, "magnetic_order": "none"}, "notes_on_the_results": {"notes": ["Those differ slightly, which adds to the error of any difference between the runs, and can by itself fail a check.", "The field's k-mesh was a little too coarse. So HSE06's response is corrected by two thirds of the change that r²SCAN shows from that mesh to a converged one, since HSE06's electronic permittivity changed by about that share in our tests. Uncorrected, the mean electronic permittivity is 3.79."]}, "run_times": {"this_property": ["HSE06 single point (22 atoms, 6 k-points): 17 s on 16 vCPUs (AMD EPYC).", "HSE06 DFPT permittivity and Born charges with their ground state (22 atoms, 6 k-points): 5.1 min on 16 vCPUs (AMD EPYC).", "r²SCAN DFPT permittivity and Born charges with their ground state (22 atoms, 6 k-points): 56 s on 16 vCPUs (AMD EPYC).", "r²SCAN DFPT permittivity and Born charges with their ground state (22 atoms, 24 k-points, further k-points of its own for the field's response): 17 s on 16 vCPUs (AMD EPYC).", "Together these used 1.8 vCPU-hours."]}}